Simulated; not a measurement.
{"formula": "Zr5Al3", "space_group": "P6_3/mcm", "property": "surface energy and work function", "of": {"face": "(0 0 0 1)", "terminations": ["2 Zr, with Zr3Al3 at 1.39 Å beneath it as cut", "Zr3Al3, with 2 Zr at 1.39 Å beneath it as cut"]}, "method": {"name": "r²SCAN on a slab", "program": "dft", "known_error": "In our r²SCAN tests on four faces of Fe and Ni, work functions were 0.25 to 1.0 eV too low, and Fe's mean surface energy matched measurement; other magnets' are untested."}, "notes": ["The slab was started in the crystal's magnetic order, and no other was tried at the face.", "The surface stress is rough: in our test on one face of a metal, it went from 0.8 to 1.9 N/m with the mesh and the thickness.", "The cut breaks 23.3 Zr–Zr (2.78 to 3.52 Å), 20.0 Zr–Al (2.92 to 3.06 Å) and 5.0 Al–Al (3.30 Å) bonds per nm², for the two new faces together.", "The slab's two sides differ, so its energy and stress are their means, and any pair of numbers is in the order of the terminations.", "The slab is bare and stoichiometric. A learned potential (PET-OMat) chose its cut and starting positions, from which r²SCAN relaxed it, with its middle held. A reconstruction may have been missed, and no other thickness was tried.", "The remaining notes are on the crystal's structure and ground state.", "A real form can lie above another if it is made at high pressure or temperature. DFT can also misrank two forms, as r²SCAN puts rutile above anatase, and hcp Co above bcc."], "caution": "The crystal's structure or ground state is in some doubt; see the notes after the results.", "values": {"mean_surface_energy_J_per_m2": 1.7, "work_function_eV": [3.15, 4.07], "mean_tensile_surface_stress_averaged_over_directions_N_per_m": 1.0, "outer_atoms_move_out_from_slab_middle_A": [{"Zr": -0.06}, {"Zr": -0.23, "Al": -0.04}]}, "measured": ["Measured on Zr5Al3 (phase not stated): work function 3 eV (1550 K, approximate)."], "structure": {"cell": {"a": 8.322, "c": 5.56}, "sites": [["Zr", "4d", "1/3", "2/3", 0], ["Zr", "6g", 0.2395, 0, 0.25], ["Al", "6g", 0.6071, 0, 0.25]], "relaxed_in": "r²SCAN", "starting_structure": "a calculated one from the Materials Project", "slab": {"atoms": 32, "thickness_A": 11.1, "surface_cell": {"a": 8.32, "b": 8.32, "gamma": 120.0}}}, "ground_state": {"method": "r²SCAN", "program": "dft", "energy_above_hull_meV_per_atom": 61, "magnetic_order": "antiferromagnetic", "kind_of_order_is_decided_in_this_method": false}, "notes_on_the_results": {"notes": ["Another cut of this face gives 1.71 J/m².", "The remaining notes are on the crystal's structure and ground state.", "Another structure of this formula, one from the Materials Project in space group I4/mcm, lies 38 meV per atom below the crystal.", "The magnetic order is undecided, since the lowest states are too close to rank with confidence. Only some starts reach its moments, and DFT often gives such a metal moments that the real one lacks, so this one's may not be real."]}, "run_times": {"this_property": ["The learned potential PET-OMat, first guess at the structure, which DFT may not use (32 atoms): 8 s on 4 vCPUs (AMD EPYC).", "The learned potential PET-OMat, screening and relaxations of candidate slabs, 5 runs: from 73 s (at most 96 atoms, 1 face) to 5.7 min (at most 162 atoms, 6 faces) on 16 vCPUs (AMD EPYC), summing to 15 min.", "r²SCAN relaxation in a fixed cell, 4 runs (spin-polarised, cell with vacuum): from 87 s (32 atoms, 25 k-points, 6 steps) to 32 min (96 atoms, 10 k-points, 8 steps) on 16 vCPUs, summing to 53 min.", "r²SCAN single point, 8 runs (spin-polarised): from 61 s (32 atoms, 49 k-points, cell with vacuum) to 19 min (96 atoms, 21 k-points, cell with vacuum) on 16 vCPUs, summing to 54 min.", "Together these used 32 vCPU-hours.", "These runs were for 4 cuts of its faces together."]}}